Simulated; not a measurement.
{"formula": "BaS2", "space_group": "I4/mcm", "property": "refractive index and optical absorption", "method": {"name": "r²SCAN+rVV10 by independent particles, moved to HSE06's gap, without excitons, local fields, phonons or spin–orbit coupling", "program": "dft", "known_error": "In our tests on 54 crystals with direct gaps over 1.2 eV, it missed the refractive index measured below the gap by 3% on average, while Abbe numbers were about a quarter too high, and absorption near the edge was often only half the measured."}, "notes": ["Local fields, which are strong in a molecule or a molecular ion, would lower the index most along its bonds, and can halve the birefringence.", "The onsets share the error of HSE06's gap. In our tests on 150 semiconductors to which it gave 1 to 4 eV, HSE06 missed the measured gap by 0.3 eV on average, and was up to about 1 eV too narrow in ionic ones.", "The remaining notes are on the crystal's structure and ground state.", "The gap in r²SCAN+rVV10 is typically 20 to 30% too narrow, by our tests."], "structure": {"cell": {"a": 6.332, "c": 8.158}, "sites": [["Ba", "4a", 0, 0, 0.25], ["S", "8h", 0.1179, 0.6179, 0]], "relaxed_in": "r²SCAN+rVV10", "starting_structure": "a calculated one from the Alexandria database"}, "values": {"refractive_index_at_long_wavelengths": 2.23, "electronic_permittivity": 4.97, "refractive_index_at_589_nm": 2.34, "refractive_index_at_589_nm_by_polarisation": {"across c": 2.4, "along c": 2.2}, "birefringence_at_long_wavelengths": 0.175, "birefringence_at_589_nm": 0.197, "abbe_number": null, "onset_of_direct_absorption_at_1_per_μm_eV": 2.91, "onset_above_band_gap_eV": 0.54, "onset_of_direct_absorption_at_10_per_μm_eV": 3.52, "direct_absorption_at_589_nm_per_μm": 0, "efficiency_of_an_ideal_solar_cell_0.5_μm_thick_by_direct_absorption_percent": 4.3}, "ground_state": {"method": "r²SCAN+rVV10", "program": "dft", "energy_above_hull_meV_per_atom": 25, "magnetic_order": "none"}, "notes_on_the_results": {"notes": ["Every transition is moved up by 0.65 eV, which makes the least direct gap 2.70 eV, as in HSE06. The band gap in HSE06 is 2.37 eV, and without phonons nothing is absorbed between the two.", "The transition across r²SCAN+rVV10's least direct gap, at Γ, is forbidden or nearly so: its Kane energy 2|p|²/m is under 0.01 eV. The first transition at that point whose mean Kane energy is 1 eV or more lies 2.57 eV higher.", "Some polarisation reaches 1 per μm at 2.90 eV, and at 3.19 eV all of them do, a spread of 0.29 eV. By axis, it is first reached at 2.90 eV across c and 3.19 eV along c.", "Up to 10 eV, the mean ε₂, smoothed by 0.1 eV, has peaks of 2.2 at 3.8 eV, 9.8 at 6.0 eV and 8.6 at 7.9 eV.", "The mean index rises by 0.0964 from 656 to 486 nm, for an Abbe number of 13.9, which doesn't count, since the crystal absorbs at or near those wavelengths.", "Sunlight (AM1.5G) offers 7.9 mA/cm² above the band gap of 2.37 eV, of which a film 500 nm thick on a mirror, with no reflection at its front, absorbs 2.3 by direct transitions. With only the radiative loss of a perfect absorber with that gap, a film's efficiency would be 4.3%. With so indirect a gap a real film also absorbs with a phonon's help, as silicon does, and could be far more efficient.", "The remaining notes are on the crystal's structure and ground state.", "Another structure of this formula, a measured one (COD 2106695) in space group C2/c, lies 19 meV per atom below the crystal."]}, "run_times": {"this_property": ["HSE06 single point with band energies (6 atoms, 75 k-points, bands at 4 k-points): 8 s on 16 vCPUs (AMD EPYC).", "r²SCAN+rVV10 single point with independent-particle optics (6 atoms, 5×5×5 k-mesh, 62 bands, k·p interpolation between the k-points): 19 s on 4 vCPUs (AMD EPYC).", "r²SCAN+rVV10 single point with independent-particle optics (6 atoms, 5×5×5 k-mesh, 1 k-point for the optics, 22 empty bands): 8 s on 4 vCPUs (AMD EPYC).", "Together these used 3.9 vCPU-minutes."]}}